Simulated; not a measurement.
{"formula": "Ba2Zr7O16", "space_group": "R-3", "property": "point defect", "of": {"defect": "Zr on Ba's site"}, "method": {"name": "r²SCAN supercell at one k-point, searched from several starting structures in PBEsol, corrected for its size, and set against HSE06's band edges", "program": "VASP 6.6.1, with our DFT code for the band edges and the permittivity, and pydefect 0.10.1 for the correction"}, "notes": ["Charges from +2 to 0 were calculated, in a supercell of 75 atoms whose images lie 9.8 Å apart. There, at one mean-value k-point, away from Γ, VASP relaxed ten defect structures with PBEsol, and then, with r²SCAN, the best at each charge that the defect held. A relaxation stops, often at its first step in the second functional, once it is predicted to gain under 4 meV more in the first or 8 meV in the second, and that gain is counted. One that runs out of steps may have up to 50 meV left. The size correction (after Kumagai and Oba) uses a static permittivity of 21 to 24 by axis.", "Where Zr has a partly filled d or f shell, its levels are less sure, since r²SCAN misplaces such a shell.", "The remaining notes are on the crystal's structure and ground state.", "The gap in r²SCAN is typically 20 to 30% too narrow, by our tests."], "caution": "Some of these results are doubtful; see the notes after them.", "values": {"host_band_gap_eV": 5.42, "stable_charges": [2, 1, 0], "further_charges_may_be_stable": true, "transition_levels": [{"charges": "+2/+1", "above_valence_band_eV": 4.46, "below_conduction_band_eV": 0.96, "kind": "electron localised at the defect"}, {"charges": "+1/0", "above_valence_band_eV": null, "below_conduction_band_eV": null}], "formation_energy_with_fermi_level_at_valence_band_top_eV": {"+2": -7.76, "+1": -3.3, "0": null}, "formation_energy_with_fermi_level_in_mid_gap_eV": -2.34, "growth_for_these_energies": {"favours_the_defect": "most", "chemical_potentials_from_elements_at_0_K_eV": {"Zr": -0.4, "Ba": -1.34}, "in_equilibrium_with": ["the phases into which the crystal would decompose, in its place", "solid ZrO₂ from the Materials Project", "solid BaZrO₃ from the Materials Project", "solid ZrO (structure by analogy)"]}, "opposite_growth": {"chemical_potentials_from_elements_at_0_K_eV": {"Zr": -9.03, "Ba": -5.65}, "in_equilibrium_with": ["the phases into which the crystal would decompose, in its place", "O₂ gas at 1000 K and 1 bar", "solid ZrO₂ from the Materials Project", "solid BaZrO₃ from the Materials Project"], "adds_to_formation_energy_eV": 4.31}, "unpaired_electrons": {"+2": 0, "+1": 1}, "capture_of_a_carrier": {"charge_before": 1, "captures": "hole", "zero_phonon_line_eV": 4.46, "relaxation_energy_eV": 1.01, "mean_phonon_energy_meV": 59, "huang_rhys_factor": 17.1, "classical_barrier_to_nonradiative_capture_eV": 2.94, "emission_peak_if_radiative_eV": 3.45, "emission_width_at_300_K_eV": 0.64}}, "structure": {"cell": {"a": 6.479, "c": 27.197}, "sites": [["Ba", "6c", 0, 0, 0.3337], ["Zr", "3a", 0, 0, 0], ["Zr", "18f", 0.0021, 0.3689, 0.8837], ["O", "6c", 0, 0, 0.2342], ["O", "6c", 0, 0, 0.4315], ["O", "18f", 0.0054, 0.2693, 0.9551], ["O", "18f", 0.0132, 0.2889, 0.1374]], "relaxed_in": "r²SCAN", "starting_structure": "a calculated one from the Materials Project"}, "ground_state": {"method": "r²SCAN", "program": "our DFT code", "energy_above_hull_meV_per_atom": 34, "magnetic_order": "none"}, "notes_on_the_results": {"notes": ["Aligned by the mean electrostatic potential, HSE06's valence-band top lies 0.71 eV below r²SCAN's, and its conduction-band bottom 0.41 eV above r²SCAN's, whose gap is 4.30 eV with the supercell's settings. Unless it is said below, a deep level stays put while those edges move, so its depth changes by that edge's shift.", "At the level (+2/+1) the electron is localised on a single Zr (one with 7 O neighbours). Its energy is taken from the orbital that it fills, in the distorted cell with that orbital empty, since r²SCAN would spread it out, and moves with the conduction-band bottom from r²SCAN to HSE06. The level (+1/0) isn't given: a further electron may well be held like the one before it, but this method can't show how deeply. It isn't known whether the defect can turn negative.", "At a charge of +2, it has 7 O at 2.18 to 2.35 Å, where Ba had 8 O at 2.66 to 2.71 Å (of which 1 O is now 3.24 Å away), and lies 0.3 Å off the site. At a charge of +1 the defect has the localised electron. 79% of its orbital is on one Zr. The Zr's 7 bonds to O, of 2.18 to 2.35 Å, lengthen by between 0.00 and 0.21 Å.", "These energies put the crystal 34 meV per atom above its competing phases of other formulas, so it is taken as level with them, which narrows the chemical potentials' range or fixes them.", "At a charge of +1 the defect can capture a hole from the valence-band top, which frees 4.46 eV. The atoms then move, by 2.1 amu^½ Å in mass-weighted distance, and give 1.01 eV to phonons, so the emission peaks at 3.45 eV. Of that relaxation, 0.38 eV is the correction for the cell's size, mostly for the ions' polarisation beyond it. The motion and its forces are only those within the cell. By the forces that set off that motion, the phonons' mean energy is 59 meV, and so the Huang–Rhys factor is 17. That makes the band 0.58 eV wide at half its height in the cold, and 0.64 eV at 300 K. The two states' parabolas cross 2.9 eV up, which is the classical barrier to capture without light. Any error in HSE06's gap passes into these energies. Stiff modes rule the phonons' mean energy, so the Huang–Rhys factor is a lower bound. The hole is taken from its band's edge, though by this method it first traps itself in this crystal, by 0.58 eV, which would lower the zero-phonon line by as much. In our tests in GaN, this method's emission peaks were 0.15 to 0.9 eV too low.", "By this method an electron also traps itself in the perfect crystal, by perhaps 0.23 eV, so no more than the rest of its depth binds it to the defect.", "These numbers aren't settled, and are only for information. With the Fermi level at the valence-band top, the formation energy came out at 2.07 eV or less at a charge of 0. A bound isn't a run's energy, but that of the next charge with a weakly bound carrier added.", "O₂ is taken as no richer than at 1000 K and 1 bar, and all else is at 0 K. With the Fermi level less than 3.88 eV above the valence-band top its energy is below zero, so it would form until it had pushed the Fermi level back.", "Only the nearest neighbours are listed, so longer bonds may be left out. HSE06 often makes so wide a gap too narrow, by a few tenths of an eV or, in the widest, by over 2 eV, so levels may lie further from one edge or both than is given, and one just inside the true gap may be missed. The edges' error also passes into the formation energies of charged states, and of those with a shallow or localised carrier."], "on_the_method": {"known_error": "This sort of defect wasn't checked systematically, but donors' levels deeper than 0.1 eV were 0.4 eV from measured ones on average, and anion vacancies' 0.6 eV; formation energies were 0.5 eV off for Schottky and Frenkel pairs, nearly all in halides, and a like calculation of neutral oxygen vacancies was 0.8 eV off."}}, "run_times": {"this_property": ["Our DFT code, r²SCAN single point (25 atoms, 32 k-points): 13 s on 4 vCPUs (Intel Xeon Platinum 8259CL).", "Our DFT code, HSE06 single point with band energies (25 atoms, 25 k-points, bands at 4 k-points): 82 s on 16 vCPUs (AMD EPYC).", "Our DFT code, r²SCAN single point with band energies (25 atoms, 81 k-points, bands at 4 k-points): 16 s on 4 vCPUs (AMD EPYC).", "Our DFT code, r²SCAN DFPT Γ-point phonons, permittivity and Born charges with their ground state (25 atoms, 32 k-points, further k-points of its own for the field's response): 55 s on 16 vCPUs (Intel Xeon).", "pydefect, finite-size charge corrections, 15 runs: 2 to 4 s each on 4 vCPUs (AMD EPYC), summing to 45 s.", "Its runs, timed or not, include those on the perfect crystal, and any on an element, but not those behind its hull of competing phases."]}}